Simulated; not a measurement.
{"formula": "Ca2YAgAu2In3", "space_group": "Amm2", "property": "Bader charges", "method": {"name": "r²SCAN, with Bader's analysis of the density", "program": "our DFT code", "known_error": "In our tests on over 100 crystals, our DFT code's and VASP's mean charges of an element differed by 0.01 e in the median, and by about 0.3 e at most, in perchlorates, where our DFT code's match a calculation with all the electrons."}, "notes": ["A Bader charge is not an oxidation state: in a salt it's usually smaller, and in an alloy it also counts how the atoms share the space.", "Our own script averages the atoms' charges, and gives any maximum of the density on a bond between two like atoms of a non-metal or metalloid to those atoms.", "Electrons between the atoms, as in an electride, count as an atom's unless the density has a maximum there.", "The values leave out spin–orbit coupling."], "values": {"mean_charges_e": {"Ca": 1.39, "Y": 1.71, "Ag": -0.85, "Au": -1.54, "In": -0.19}, "mean_basin_volumes_Å3": {"Ca": 13.9, "Y": 16.4, "Ag": 23.8, "Au": 31.6, "In": 26.3}}, "structure": {"cell": {"a": 3.876, "b": 13.671, "c": 7.927}, "sites": [["Ca", "4d", 0, 0.2025, 0], ["Y", "2a", 0, 0, 0.3896], ["Ag", "2a", 0, 0, 0.7949], ["Au", "4e", 0.5, 0.1639, 0.3001], ["In", "2b", 0.5, 0, 0.0595], ["In", "4e", 0.5, 0.1329, 0.6657]], "relaxed_in": "r²SCAN", "starting_structure": "a calculated one from the Open Quantum Materials Database"}, "ground_state": {"method": "r²SCAN", "program": "our DFT code", "energy_above_hull_meV_per_atom": 8, "magnetic_order": "none"}, "run_times": {"this_property": ["Our DFT code, r²SCAN single point with Bader charges (9 atoms, 420 k-points): 52 s on 4 vCPUs (AMD EPYC)."]}}